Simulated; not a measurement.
{"formula": "Sc2GaC", "space_group": "P6_3/mmc", "property": "plasma frequency and Fermi velocity", "method": {"name": "r²SCAN", "program": "The DFT code and BoltzTraP2 26.3.1", "known_error": "In our tests on 28 metals, its plasma frequencies missed the measured ones by 13% in the median and were mostly too high, most of all in the magnets Fe and FeSn, at 1.7 and 2.6 times the measured."}, "notes": ["BoltzTraP2 interpolated the bands from 735 irreducible k-points. The sums over the Fermi surface are at 300 K, without spin–orbit coupling. The plasma frequency is Drude's, unscreened. All electrons are taken to have one mean free path λ, which isn't calculated. Correlations that make electrons heavier are left out."], "values": {"plasma_frequency_eV": 3.69, "rms_fermi_velocity_1e5_m_per_s": 3.79, "resistivity_times_mean_free_path_1e-16_ohm_m2": 21.7, "lowest_plasma_frequency_eV": 0.67, "highest_plasma_frequency_eV": 4.49, "resistivity_times_mean_free_path_along_best_axis_1e-16_ohm_m2": 15.0, "resistivity_times_mean_free_path_along_worst_axis_1e-16_ohm_m2": 181}, "structure": {"cell": {"a": 3.298, "c": 14.641}, "sites": [["Sc", "4f", "1/3", "2/3", 0.5845], ["Ga", "2c", "1/3", "2/3", 0.25], ["C", "2a", 0, 0, 0]], "relaxed_in": "r²SCAN", "starting_structure": "a calculated one from the Materials Project"}, "ground_state": {"method": "r²SCAN", "program": "dft", "energy_above_hull_meV_per_atom": 70, "magnetic_order": "none"}, "notes_on_the_results": {"notes": ["The plasma frequency is 4.49 eV in the ab plane and 0.67 along c, with a root mean square of 3.69. On their own k-mesh, these sums have 0.62 states per eV and atom at the Fermi level.", "The resistivity times λ is 15.0 × 10⁻¹⁶ Ω m² in the ab plane and 181 along c, with a harmonic mean of 21.7."]}, "run_times": {"this_property": ["r²SCAN single point with band energies, 2 runs (8 atoms, 432 k-points): 13 s (bands at 72 k-points) and 21 s (bands at 132 k-points) on 4 vCPUs (Intel Xeon).", "r²SCAN single point with band energies, 5 runs (8 atoms, 432 k-points): from 12 s to 17 s (both of those: bands at 320 k-points) on 16 vCPUs (Intel Xeon), summing to 73 s.", "BoltzTraP2, band interpolation and Boltzmann transport, 4 runs (8 atoms, 6 bands): from 5 s (72 irreducible k-points) to 9 s (735 irreducible k-points) on 4 vCPUs (AMD EPYC), summing to 26 s.", "Together these used 23 vCPU-minutes."]}}